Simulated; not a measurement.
{"formula": "K2Mg2InCl7", "space_group": "I4/mmm", "property": "band gap", "method": {"name": "HSE06, without phonons or spin–orbit coupling, but for the values that name the coupling", "program": "dft"}, "notes": ["Coordinates of k are in the reciprocal axes of the conventional cell."], "structure": {"cell": {"a": 4.922, "c": 25.278}, "sites": [["K", "4e", 0, 0, 0.182], ["Mg", "4e", 0, 0, 0.4001], ["In", "2a", 0, 0, 0], ["Cl", "2b", 0, 0, 0.5], ["Cl", "4e", 0, 0, 0.3031], ["Cl", "8g", 0, 0.5, 0.0967]], "relaxed_in": "r²SCAN+rVV10", "starting_structure": "a calculated one from the Alexandria database"}, "values": {"band_gap_eV": 4.99, "gap_type": "indirect", "valence_top_at": "zone-boundary point k = (0.5, 0, 0.5)", "conduction_bottom_at": "zone-boundary point k = (0, 0, 1)", "least_direct_gap_eV": 5.07, "least_direct_gap_at": "zone-boundary point k = (0.5, 0, 0.5)", "band_gap_with_spin_orbit_eV": 4.96}, "ground_state": {"method": "r²SCAN+rVV10", "program": "dft", "energy_above_hull_meV_per_atom": 30, "band_gap_eV": 4.43, "magnetic_order": "none"}, "notes_on_the_results": {"notes": ["The gap with spin–orbit coupling is HSE06's, less the 0.03 eV that the coupling takes from the gap in r²SCAN on this structure."], "on_the_method": {"known_error": "In our tests on ten ionic halides to which it gave 4 to 6 eV, HSE06 was 1.1 to 2.6 eV narrower than the measured band gap."}}, "run_times": {"this_property": ["HSE06 single point with band energies (12 atoms, 25 k-points, bands at 3 k-points): 11 s on 16 vCPUs (AMD EPYC).", "r²SCAN single point, 2 runs (12 atoms): 6 s (128 k-points) and 7 s (49 k-points) on 4 vCPUs.", "r²SCAN single point with band energies, 3 runs (12 atoms, 49 k-points): from 7 s (bands at 23 k-points) to 10 s (bands at 50 k-points) on 4 vCPUs (AMD EPYC), summing to 25 s.", "r²SCAN+SOC single point with band energies (12 atoms, 49 k-points, with a search for the band edges over many further k-points): 16 s on 16 vCPUs (Intel Xeon).", "Together these used 9.7 vCPU-minutes.", "Of these, the runs added for a study of the band edges with spin–orbit coupling (methods run: r²SCAN, r²SCAN+SOC) used 6.8 vCPU-minutes.", "A calculation may also rest on runs that weren't added for it."]}}